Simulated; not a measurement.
{"formula": "SrV2O6", "space_group": "C2/m", "property": "point defect", "of": {"defect": "Li on Sr's site"}, "method": {"name": "DD-RSH-CAM supercell at one k-point, with the atoms held where r²SCAN left them after a search in PBEsol, and corrected for its size", "program": "VASP 6.6.1, with our DFT code for the band gap and the permittivities, and pydefect 0.10.1 for the correction", "known_error": "Four deep acceptors' levels were 0.4 to 1.2 eV deeper than measured."}, "notes": ["Charges from +3 to −1 were calculated, in a supercell of 72 atoms whose images lie 9.8 Å apart. There, at one mean-value k-point, away from Γ, VASP relaxed 18 defect structures with PBEsol, and then, with r²SCAN, the best at each charge that the defect held. A relaxation stops, often at its first step in the second functional, once it is predicted to gain under 4 meV more in the first or 8 meV in the second, and that gain is counted. One that runs out of steps may have up to 50 meV left. The size correction (after Kumagai and Oba) uses a static permittivity of 9 to 32 by axis.", "Each charge's spin was chosen at a k-point that splits degenerate levels, and in PBEsol unless another came close there, so a higher one may be the true one. Only the nearest neighbours are listed, so longer bonds may be left out.", "The remaining notes are on the crystal's structure and ground state.", "In our tests on thirteen oxides of pentavalent V, the gap in r²SCAN was from 13% narrower than the measured one to 30% wider, and more often wider."], "caution": "Some of these results are doubtful; see the notes after them.", "values": {"host_band_gap_eV": 5.3, "stable_charges": [2, -1], "further_charges_may_be_stable": true, "transition_levels": [{"charges": "+2/-1", "above_valence_band_eV": 2.32, "below_conduction_band_eV": 2.98}]}, "structure": {"cell": {"a": 9.298, "b": 3.635, "c": 7.397, "beta": 109.35}, "sites": [["Sr", "2a", 0, 0, 0], ["V", "4i", 0.1858, 0, 0.6307], ["O", "4i", 0.0244, 0, 0.6794], ["O", "4i", 0.3019, 0, 0.4355], ["O", "4i", 0.3184, 0, 0.8488]], "relaxed_in": "r²SCAN", "starting_structure": "a calculated one from the Alexandria database"}, "ground_state": {"method": "r²SCAN", "program": "our DFT code", "energy_above_hull_meV_per_atom": 33, "magnetic_order": "none"}, "notes_on_the_results": {"notes": ["The perfect crystal gains by a distortion that a defect or a carrier set off in another calculation, so it is probably unstable at 0 K, and these numbers are for the undistorted form.", "VASP then ran DD-RSH-CAM on five of the defect's structures and on the perfect cell, with the atoms held. Those are the states that were stable in r²SCAN or might become so, and the hybrid hasn't tested any other charge. The valence-band top is the perfect cell's highest level, moved by r²SCAN's step from its k-point to the true top, and the gap of 5.3 eV is DD-RSH-CAM's by our DFT code. DD-RSH-CAM's share of exact exchange falls from 100% at short range to 22% at long range, which is the inverse of the crystal's electronic permittivity, and is half way between at 0.3 Å. Where a band edge is made of d levels whose shell isn't full, DD-RSH-CAM's gap can be far too wide: by 1 to 3 eV in the monoxides from MnO to NiO (Liu et al., 2020, J. Phys.: Condens. Matter 32, 015502). In our tests it is 0.7 eV too wide in TiO₂, whose shell is empty, and in LiCoO₂, whose cobalt has no moment, it is 6.5 eV where HSE06 gives 4.2.", "A charge of +3 isn't counted, since in r²SCAN the last carrier at +3 lies on the host, and is repelled by the defect.", "As the Fermi level rises through the gap, the defect's charge seems to go from +3 to +2, then −1. (+3/+2) isn't settled, and came out 1.83 eV above the valence-band top and 3.48 eV below the conduction-band bottom. (+2/−1) lies 2.32 eV above the valence-band top and 2.98 eV below the conduction-band bottom. It takes more than one electron at once (negative U), and there the charge +1 lies 0.00 eV higher and 0 lies 0.22 eV higher.", "Counting from the valence-band top, the study from r²SCAN's energies, in HSE06's gap of 4.0 eV, has (+3/+2) at 0.57 eV; (+2/+1) at 1.33 eV; (+1/−1) at 1.35 eV. That puts (+3/+2) 3.43 eV, (+2/+1) 2.67 eV and (+1/−1) 2.64 eV below HSE06's conduction-band bottom. Not all of that study's levels are settled.", "At a charge of −1, it has 4 O at 1.98 to 2.58 Å, where Sr had 6 O at 2.47 Å (of which 2 O are now 3.05 Å away), and lies 0.6 Å off the site. At a charge of +2, with one unpaired electron and 88% of the atoms' spin on two O, it has 4 O at 1.93 to 2.48 Å, where Sr had 6 O at 2.47 Å (of which 2 O are now 3.11 to 3.26 Å away), and lies 0.8 Å off the site, and one O atom has moved 1.3 Å off its site, and two O have formed a bond of 1.34 Å. At a charge of +3, with two unpaired electrons and 92% of the atoms' spin on four O and one V, it has 4 O at 1.93 to 2.43 Å, where Sr had 6 O at 2.47 Å (of which 2 O are now 2.95 to 3.10 Å away), and lies 0.7 Å off the site, and one O atom has moved 1.2 Å off its site, and two O have formed a bond of 1.32 Å.", "At a charge of +2, DD-RSH-CAM leaves a force of 2.0 eV/Å, net of any in the perfect cell, on an atom, so that state might gain up to some tenths of an eV by relaxing.", "At a charge of +3 at least one starting structure didn't settle, or rearranged the whole cell, and is left out. Not every starting structure settled in the search for a distortion that traps a hole at a charge of −1, so a lower state at a charge of 0 may have been missed.", "The remaining notes are on the crystal's structure and ground state.", "The crystal lies 33 meV per atom above another structure of this formula, a measured one (COD 1540209) in space group Pnma."]}, "run_times": {"this_property": ["Our DFT code, r²SCAN DFPT permittivity and Born charges with their ground state (9 atoms, 120 k-points, further k-points of its own for the field's response): 13 s on 16 vCPUs (Intel Xeon).", "Our DFT code, RPA@r²SCAN dielectric matrix at one q-point with its ground state (9 atoms, 9 k-points, 1,058 empty bands, 150 eV screening cutoff): 19 s on 16 vCPUs (Intel Xeon).", "Our DFT code, DD-RSH-CAM single point (9 atoms, 100 k-points): 54 s on 16 vCPUs (Intel Xeon).", "Our DFT code, DD-RSH-CAM's screened stand-in single point with band energies (9 atoms, 100 k-points, bands at 2 k-points): 74 s on 16 vCPUs (Intel Xeon).", "Our DFT code, r²SCAN single point (9 atoms, 100 k-points): 10 s on 4 vCPUs (Intel Xeon).", "Our DFT code, HSE06 single point with band energies (9 atoms, 100 k-points, bands at 2 k-points): 44 s on 16 vCPUs (AMD EPYC).", "Our DFT code, r²SCAN single point with band energies (9 atoms, 192 k-points, bands at 4 k-points): 12 s on 4 vCPUs (Intel Xeon).", "Our DFT code, r²SCAN DFPT Γ-point phonons, permittivity and Born charges with their ground state (9 atoms, 120 k-points, further k-points of its own for the field's response): 17 s on 16 vCPUs (AMD EPYC).", "pydefect, finite-size charge corrections, 37 runs: 2 to 5 s each on 4 vCPUs, summing to 95 s.", "Its runs, timed or not, include those on the perfect crystal, and the semilocal search for the defect's structures."]}}